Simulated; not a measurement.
{"formula": "LaPtZn3", "space_group": "Cmcm", "property": "surface energy and work function", "of": {"face": "(1 0 1)", "termination": "half a plane of LaPtZn, with Zn at 0.10 Å beneath it as cut"}, "method": {"name": "r²SCAN on a slab", "program": "dft", "known_error": "In our r²SCAN tests, work functions were 0.2 eV too low on average and up to 0.7 (37 faces of 16 crystals), and five elements' mean surface energies within 21% of measurement; compounds' are untested."}, "notes": ["The surface stress is rough: in our test on one face of a metal, it went from 0.8 to 1.9 N/m with the mesh and the thickness.", "The cut leaves half of one plane on each side, and a face that ends in a whole plane can have very different values.", "The cut breaks 22.3 La–Zn (3.27 to 3.53 Å), 8.9 La–Pt (3.02 to 3.51 Å), 8.9 Zn–Zn (2.55 Å) and 4.5 Pt–Zn (2.57 Å) bonds per nm², for the two new faces together.", "The slab is bare and stoichiometric. A learned potential (PET-OMat) chose its cut and starting positions, from which r²SCAN relaxed it. A reconstruction may have been missed, and no other thickness was tried.", "The values leave out spin–orbit coupling."], "caution": "Some of these results are doubtful; see the notes after them.", "values": {"surface_energy_J_per_m2": 1.31, "work_function_eV": 3.41, "tensile_surface_stress_averaged_over_directions_N_per_m": -0.2, "outer_atoms_move_out_from_slab_middle_A": {"La": -0.42, "Pt": -0.41, "Zn": -0.11}}, "structure": {"cell": {"a": 5.74, "b": 10.282, "c": 6.584}, "sites": [["La", "4c", 0, 0.2361, 0.25], ["Pt", "4c", 0, 0.6446, 0.25], ["Zn", "4c", 0, 0.8881, 0.25], ["Zn", "8e", 0.2736, 0, 0]], "relaxed_in": "r²SCAN", "starting_structure": "a calculated one from the Alexandria database", "slab": {"atoms": 60, "thickness_A": 13.0, "surface_cell": {"a": 8.73, "b": 10.28, "gamma": 90.0}}}, "ground_state": {"method": "r²SCAN", "program": "dft", "energy_above_hull_meV_per_atom": 24, "magnetic_order": "none"}, "notes_on_the_results": {"notes": ["Relaxing moves Pt atoms by up to 1.0 Å, so the values are of a face that has rearranged, and may no longer end as it was cut.", "Another cut of this face gives 1.16 J/m²."]}, "run_times": {"this_property": ["The learned potential PET-OMat, first guess at the structure, which DFT may not use (10 atoms): 9 s on 4 vCPUs (Intel Xeon).", "The learned potential PET-OMat, screening and relaxations of candidate slabs, 3 runs (at most 112 atoms): from 67 s (1 face) to 5.8 min (13 faces) on 16 vCPUs (AMD EPYC), summing to 8.1 min.", "r²SCAN relaxation in a fixed cell, 5 runs (cell with vacuum): from 36 s (30 atoms, 49 k-points, 5 steps) to 9.3 min (60 atoms, 20 k-points, 9 steps) on 16 vCPUs, summing to 15 min.", "r²SCAN single point, 9 runs: from 14 s (10 atoms, 10×10×10 k-mesh) to 6.6 min (60 atoms, 60 k-points, cell with vacuum) on 16 vCPUs, summing to 17 min.", "Together these used 11 vCPU-hours.", "These runs were for 5 cuts of its faces together."]}}